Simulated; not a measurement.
{"series": "Monolayers with V as an interstitial", "what_changes": "the host", "about": "These values are gathered from the members' own records, and the series may have further members that aren't given here. A pair of members is compared in the methods that have both. The methods disagree on it if two put it in opposite orders, each by more than any stated margin, and it's otherwise too close to tell if one is within that margin. Signs are counted likewise. A percentage is null where the mean size is within the margin. Agreement between methods doesn't show that they're right.", "quantities": [{"quantity": "the neutral defect's formation energy, with every element from its own phase, in eV", "methods_and_checks": ["Plane-wave DFT, of single defects or pairs in free-standing monolayers, in cells of 72 to 252 sites at Γ, with no spin–orbit coupling. Each charge's lowest shape and spin was searched for, and charged cells are corrected to a lone defect. HSE06, r²SCAN+rVV10 and rev-vdW-DF2 are relaxed on their own lattices. The screened hybrid, whose exact exchange follows the sheet's screening, is a single point on HSE06's structure. X_Y is X on a site of Y, v a vacancy, ad an adatom and i an interstitial. The levels missed their lab check, by about 15% of the gap against 12 that were measured on substrates, and ordered those no better than chance. HSE06's type of doping was right in 24 of 26 cases. No formation energy was checked against a measurement."], "members": [{"member": "V_i in MoS₂", "note": "Its reservoir is a metal that HSE06 suits poorly. At the charge 0 the same atoms were 1.5 eV lower as another defect, in HSE06, which isn't counted.", "HSE06": 3.47, "r²SCAN+rVV10": 3.47, "rev-vdW-DF2": 3.53}, {"member": "V_i in WS₂", "note": "Its reservoir is a metal that HSE06 suits poorly. At the charge 0 the same atoms were 1.8 eV lower as another defect, in HSE06, which isn't counted.", "HSE06": 4.51, "r²SCAN+rVV10": 4.53, "rev-vdW-DF2": 4.42}, {"member": "V_i in WSe₂", "note": "Its reservoir is a metal that HSE06 suits poorly. At the charge 0 the same atoms were 0.5 eV lower as another defect, in HSE06, which isn't counted.", "HSE06": 3.05, "r²SCAN+rVV10": 3.32, "rev-vdW-DF2": 3.4}, {"member": "V_i in MoSe₂", "note": "Its reservoir is a metal that HSE06 suits poorly.", "HSE06": 2.3, "r²SCAN+rVV10": 2.62, "rev-vdW-DF2": 2.77}, {"member": "V_i in MoTe₂", "note": "Its reservoir is a metal that HSE06 suits poorly.", "HSE06": 0.4, "r²SCAN+rVV10": 0.83, "rev-vdW-DF2": 1.03}, {"member": "V_i in InSe", "note": "Its reservoir is a metal that HSE06 suits poorly. At the charge 0 the same atoms were 1.0 eV lower as another defect, in HSE06, which isn't counted.", "HSE06": 1.44, "r²SCAN+rVV10": 2.07, "rev-vdW-DF2": 2.56}, {"member": "V_i in HfS₂", "note": "Its reservoir is a metal that HSE06 suits poorly. In rev-vdW-DF2 a carrier spreads over the cell, unlike in HSE06. At the charge 0 the same atoms were 1.0 eV lower as another defect, in HSE06, which isn't counted.", "HSE06": 1.9, "r²SCAN+rVV10": 2.43, "rev-vdW-DF2": 2.4}, {"member": "V_i in PtSe₂", "note": "Its reservoir is a metal that HSE06 suits poorly. The defect overlaps its images, so this value depends on the cell's size. In r²SCAN+rVV10 it moves by +0.13 eV from Γ to the zone's boundary.", "HSE06": -0.1, "r²SCAN+rVV10": 0.48, "rev-vdW-DF2": 0.82}, {"member": "V_i in SnS₂", "note": "Its reservoir is a metal that HSE06 suits poorly. At the charge 0 the same atoms were 2.5 eV lower as another defect, in HSE06, which isn't counted.", "HSE06": 0.15, "r²SCAN+rVV10": 0.7, "rev-vdW-DF2": 0.43}], "agreement": {"margin": 0.1, "all methods": {"on_each_member's_sign": {"agree": 8, "disagree": 0, "too_close_to_tell": 1}, "on_each_pair's_order": {"agree": 34, "disagree": 2}}, "r²SCAN+rVV10 against HSE06": {"on_each_member's_sign": {"agree": 8, "disagree": 0, "too_close_to_tell": 1}, "on_each_pair's_order": {"agree": 36, "disagree": 0}, "mean_difference": 0.37, "mean_absolute_difference_as_percent_of_the_mean_size": 19.2, "mean_absolute_difference_in_changes_between_members_as_percent_of_their_mean_size": 14.4}, "rev-vdW-DF2 against HSE06": {"on_each_member's_sign": {"agree": 8, "disagree": 0, "too_close_to_tell": 1}, "on_each_pair's_order": {"agree": 34, "disagree": 2}, "mean_difference": 0.471, "mean_absolute_difference_as_percent_of_the_mean_size": 25.5, "mean_absolute_difference_in_changes_between_members_as_percent_of_their_mean_size": 23.9}}}, {"quantity": "the (+1/0) level, in eV above the middle of each method's own gap", "methods_and_checks": ["Plane-wave DFT, of single defects or pairs in free-standing monolayers, in cells of 72 to 252 sites at Γ, with no spin–orbit coupling. Each charge's lowest shape and spin was searched for, and charged cells are corrected to a lone defect. HSE06, r²SCAN+rVV10 and rev-vdW-DF2 are relaxed on their own lattices. The screened hybrid, whose exact exchange follows the sheet's screening, is a single point on HSE06's structure. X_Y is X on a site of Y, v a vacancy, ad an adatom and i an interstitial. The levels missed their lab check, by about 15% of the gap against 12 that were measured on substrates, and ordered those no better than chance. HSE06's type of doping was right in 24 of 26 cases. No formation energy was checked against a measurement."], "members": [{"member": "V_i in MoS₂", "note": "HSE06's gap is 2.22 eV. At the charge 0 the same atoms were 1.5 eV lower as another defect, in HSE06, which isn't counted. This interstitial is highly metastable, and pushes one of the host's atoms off its site at only some charges. Each form is the lowest that stayed inside the sheet, so its levels and its stable and mid-gap charges may join different centres, and depend on which forms count.", "HSE06": -0.38, "screened hybrid": -0.6, "r²SCAN+rVV10": -0.57, "rev-vdW-DF2": -0.67}, {"member": "V_i in WS₂", "note": "HSE06's gap is 2.36 eV. At the charge +1 the same atoms were 0.9 eV lower as another defect, in r²SCAN+rVV10's rough search, which isn't counted. At the charge 0 the same atoms were 1.8 eV lower as another defect, in HSE06, which isn't counted.", "HSE06": -0.86, "screened hybrid": -0.81, "r²SCAN+rVV10": -0.79, "rev-vdW-DF2": -0.86}, {"member": "V_i in WSe₂", "note": "HSE06's gap is 2.08 eV. At the charge 0 the same atoms were 0.5 eV lower as another defect, in HSE06, which isn't counted.", "HSE06": -0.04, "screened hybrid": 0.04, "r²SCAN+rVV10": 0.04, "rev-vdW-DF2": 0.05}, {"member": "V_i in MoSe₂", "note": "HSE06's gap is 1.98 eV.", "HSE06": -0.01, "screened hybrid": 0.09, "r²SCAN+rVV10": 0.07, "rev-vdW-DF2": 0.07}, {"member": "V_i in MoTe₂", "note": "HSE06's gap is 1.57 eV.", "HSE06": -0.17, "screened hybrid": -0.03, "r²SCAN+rVV10": -0.03, "rev-vdW-DF2": 0.03}, {"member": "V_i in InSe", "note": "HSE06's gap is 2.27 eV. At the charge 0 the same atoms were 1.0 eV lower as another defect, in HSE06, which isn't counted. This interstitial is highly metastable, and pushes one of the host's atoms off its site at only some charges. Each form is the lowest that stayed inside the sheet, so its levels and its stable and mid-gap charges may join different centres, and depend on which forms count.", "HSE06": 0.49, "screened hybrid": 0.45, "r²SCAN+rVV10": 0.2, "rev-vdW-DF2": 0.29}, {"member": "V_i in HfS₂", "note": "HSE06's gap is 2.18 eV. In rev-vdW-DF2 a carrier spreads over the cell, unlike in HSE06. At the charge +1 the same atoms were 0.3 eV lower as another defect, in r²SCAN+rVV10's rough search, which isn't counted. At the charge 0 the same atoms were 1.0 eV lower as another defect, in HSE06, which isn't counted.", "HSE06": 0.82, "screened hybrid": 0.76, "r²SCAN+rVV10": 0.59, "rev-vdW-DF2": 0.39}, {"member": "V_i in PtSe₂", "note": "HSE06's gap is 1.98 eV.", "HSE06": -0.59, "screened hybrid": -0.52, "r²SCAN+rVV10": -0.5, "rev-vdW-DF2": -0.51}, {"member": "V_i in SnS₂", "note": "HSE06's gap is 2.52 eV. At the charge +1 the same atoms were 0.8 eV lower as another defect, in r²SCAN+rVV10's rough search, which isn't counted. At the charge 0 the same atoms were 2.5 eV lower as another defect, in HSE06, which isn't counted.", "HSE06": 0.42, "screened hybrid": 0.37, "r²SCAN+rVV10": 0.1, "rev-vdW-DF2": -0.12}], "agreement": {"margin": 0.1, "all methods": {"on_each_member's_sign": {"agree": 5, "disagree": 1, "too_close_to_tell": 3}, "on_each_pair's_order": {"agree": 27, "disagree": 4, "too_close_to_tell": 5}}, "screened hybrid against HSE06": {"on_each_member's_sign": {"agree": 6, "disagree": 0, "too_close_to_tell": 3}, "on_each_pair's_order": {"agree": 32, "disagree": 0, "too_close_to_tell": 4}, "mean_difference": 0.00778, "mean_absolute_difference_as_percent_of_the_mean_size": 21.4, "mean_absolute_difference_in_changes_between_members_as_percent_of_their_mean_size": 19.5}, "r²SCAN+rVV10 against HSE06": {"on_each_member's_sign": {"agree": 5, "disagree": 0, "too_close_to_tell": 4}, "on_each_pair's_order": {"agree": 29, "disagree": 0, "too_close_to_tell": 7}, "mean_difference": -0.0633, "mean_absolute_difference_as_percent_of_the_mean_size": 39.4, "mean_absolute_difference_in_changes_between_members_as_percent_of_their_mean_size": 33.0}, "rev-vdW-DF2 against HSE06": {"on_each_member's_sign": {"agree": 5, "disagree": 1, "too_close_to_tell": 3}, "on_each_pair's_order": {"agree": 27, "disagree": 4, "too_close_to_tell": 5}, "mean_difference": -0.112, "mean_absolute_difference_as_percent_of_the_mean_size": 50.5, "mean_absolute_difference_in_changes_between_members_as_percent_of_their_mean_size": 47.3}}}, {"quantity": "the (0/-1) level, in eV above the middle of each method's own gap", "methods_and_checks": ["Plane-wave DFT, of single defects or pairs in free-standing monolayers, in cells of 72 to 252 sites at Γ, with no spin–orbit coupling. Each charge's lowest shape and spin was searched for, and charged cells are corrected to a lone defect. HSE06, r²SCAN+rVV10 and rev-vdW-DF2 are relaxed on their own lattices. The screened hybrid, whose exact exchange follows the sheet's screening, is a single point on HSE06's structure. X_Y is X on a site of Y, v a vacancy, ad an adatom and i an interstitial. The levels missed their lab check, by about 15% of the gap against 12 that were measured on substrates, and ordered those no better than chance. HSE06's type of doping was right in 24 of 26 cases. No formation energy was checked against a measurement."], "members": [{"member": "V_i in MoS₂", "note": "HSE06's gap is 2.22 eV. At the charge 0 the same atoms were 1.5 eV lower as another defect, in HSE06, which isn't counted. This interstitial is highly metastable, and pushes one of the host's atoms off its site at only some charges. Each form is the lowest that stayed inside the sheet, so its levels and its stable and mid-gap charges may join different centres, and depend on which forms count.", "HSE06": 0.28, "screened hybrid": 0.29, "r²SCAN+rVV10": 0.31, "rev-vdW-DF2": 0.27}, {"member": "V_i in WS₂", "note": "HSE06's gap is 2.36 eV. At the charge 0 the same atoms were 1.8 eV lower as another defect, in HSE06, which isn't counted.", "HSE06": 0.12, "screened hybrid": 0.16, "r²SCAN+rVV10": 0.16, "rev-vdW-DF2": 0.12}, {"member": "V_i in WSe₂", "note": "HSE06's gap is 2.08 eV. At the charge 0 the same atoms were 0.5 eV lower as another defect, in HSE06, which isn't counted.", "HSE06": 1.06, "screened hybrid": 1.03, "r²SCAN+rVV10": 0.97, "rev-vdW-DF2": 0.94}, {"member": "V_i in MoSe₂", "note": "HSE06's gap is 1.98 eV.", "HSE06": 0.94, "screened hybrid": 0.92, "r²SCAN+rVV10": 0.89, "rev-vdW-DF2": 0.85}, {"member": "V_i in MoTe₂", "note": "HSE06's gap is 1.57 eV. In HSE06 and the screened hybrid the perfect sheet's own level for trapped electrons is deeper than this one or within 0.2 eV of it, so in this step the defect holds them little better, if at all.", "HSE06": 0.65, "screened hybrid": 0.74, "r²SCAN+rVV10": 0.72}, {"member": "V_i in InSe", "note": "HSE06's gap is 2.27 eV. At the charge -1 the carrier is lower when spread over the cell in HSE06 and r²SCAN+rVV10, where a higher state that holds it is counted. At the charge 0 the same atoms were 1.0 eV lower as another defect, in HSE06, which isn't counted. This interstitial is highly metastable, and pushes one of the host's atoms off its site at only some charges. Each form is the lowest that stayed inside the sheet, so its levels and its stable and mid-gap charges may join different centres, and depend on which forms count.", "HSE06": 1.53, "screened hybrid": 1.56, "r²SCAN+rVV10": 1.52}, {"member": "V_i in HfS₂", "note": "HSE06's gap is 2.18 eV. At the charge -1 the carrier is lower when spread over the cell in HSE06, where a higher state that holds it is counted. At the charge 0 the same atoms were 1.0 eV lower as another defect, in HSE06, which isn't counted. At the charge -1 the same atoms were 0.8 eV lower as another defect, in r²SCAN+rVV10's rough search, which isn't counted.", "HSE06": 1.34, "screened hybrid": 1.3}, {"member": "V_i in PtSe₂", "note": "HSE06's gap is 1.98 eV.", "HSE06": 0.49, "screened hybrid": 0.58, "r²SCAN+rVV10": 0.56, "rev-vdW-DF2": 0.62}, {"member": "V_i in SnS₂", "note": "HSE06's gap is 2.52 eV. At the charge 0 the same atoms were 2.5 eV lower as another defect, in HSE06, which isn't counted.", "HSE06": 1.16, "screened hybrid": 1.21, "r²SCAN+rVV10": 1.22}], "agreement": {"margin": 0.1, "all methods": {"on_each_member's_sign": {"agree": 9, "disagree": 0}, "on_each_pair's_order": {"agree": 33, "disagree": 0, "too_close_to_tell": 3}}, "screened hybrid against HSE06": {"on_each_member's_sign": {"agree": 9, "disagree": 0}, "on_each_pair's_order": {"agree": 34, "disagree": 0, "too_close_to_tell": 2}, "mean_difference": 0.0244, "mean_absolute_difference_as_percent_of_the_mean_size": 5.3, "mean_absolute_difference_in_changes_between_members_as_percent_of_their_mean_size": 9.9}, "r²SCAN+rVV10 against HSE06": {"on_each_member's_sign": {"agree": 8, "disagree": 0}, "on_each_pair's_order": {"agree": 26, "disagree": 0, "too_close_to_tell": 2}, "mean_difference": 0.015, "mean_absolute_difference_as_percent_of_the_mean_size": 6.7, "mean_absolute_difference_in_changes_between_members_as_percent_of_their_mean_size": 11.9}, "rev-vdW-DF2 against HSE06": {"on_each_member's_sign": {"agree": 5, "disagree": 0}, "on_each_pair's_order": {"agree": 9, "disagree": 0, "too_close_to_tell": 1}, "mean_difference": -0.018, "mean_absolute_difference_as_percent_of_the_mean_size": 12.1, "mean_absolute_difference_in_changes_between_members_as_percent_of_their_mean_size": 23.2}}}]}